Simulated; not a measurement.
{"formula": "Ba4Mg3Zn", "space_group": "Pmm2", "property": "magnetic ground state among collinear orders", "method": {"name": "r²SCAN", "program": "dft", "known_error": "On metals with no moment on V to Ni or in an f shell in our tests, it told rightly whether a magnet has a net moment or is an antiferromagnet in 4 of 7, gave moments to 7 of 18 that have no magnetic order, and made weak magnets' moments several times too large. Its competing phases and elements may have used any of our builds. Put on one zero, their energies agreed within 0.13 meV per atom in nine of ten, but about one magnetic run in fifty ended in another state."}, "notes": ["The moments are spins alone, and a site's is that within a sphere whose radius is about 0.4 of its atom's shortest bond.", "A label such as Ba1 counts that element's sites, in the structure's order.", "The polarisation is averaged over about 0.1 eV.", "r²SCAN can give a metal moments that are too large, or that the real one lacks, and can choose the wrong order."], "caution": "Some of these results are doubtful; see the notes after them.", "structure": {"cell": {"a": 4.96, "b": 5.339, "c": 13.018}, "sites": [["Ba", "1a", 0, 0, 0], ["Ba", "1b", 0, 0.5, 0.273], ["Ba", "1c", 0.5, 0, 0.4957], ["Ba", "1d", 0.5, 0.5, 0.8041], ["Mg", "1a", 0, 0, 0.7077], ["Mg", "1b", 0, 0.5, 0.5867], ["Mg", "1c", 0.5, 0, 0.1948], ["Zn", "1d", 0.5, 0.5, 0.0885]], "relaxed_in": "r²SCAN", "starting_structure": "a calculated one from the Alexandria database"}, "values": {"magnetic_order": "ferromagnetic", "kind_of_order_is_decided_in_this_method": false, "net_moment_μB_per_formula_unit": 0.73, "magnetisation_T": 0.025, "site_moments_μB": {"Ba1": 0.08, "Ba3": 0.09}, "spin_polarisation_at_fermi_level_percent": 27, "list_of_orders": [{"order": "parallel spins", "energy_meV_per_magnetic_atom": 0}, {"order": "no moments", "energy_meV_per_magnetic_atom": 29}]}, "ground_state": {"method": "r²SCAN", "program": "dft", "energy_above_hull_meV_per_atom": 79}, "notes_on_the_results": {"notes": ["By their coarse meshes of k-points, the list's energies can be several meV off.", "Another structure of this formula, one from Alexandria in space group P4/mmm, lies 41 meV per atom below the crystal.", "The magnetic order is undecided, since a rougher run with opposed spins, which are slight within the atomic spheres, ended near or below parallel spins and wasn't followed up. The values are for the lowest of the other states.", "No state is clearly lower than this one, of those found from seven collinear starts. The list's distances and energies, per magnetic atom, are from rougher runs with fewer k-points, on the structure relaxed from parallel spins. With the two compared states relaxed and with the full k-points, the best other state lies 29 meV per magnetic atom higher. Most of the moment lies outside the spheres of the atoms that count as magnetic, so these energies aren't couplings between those atoms' spins. One rougher run, whose opposed spins are slight within the atomic spheres, ended 1.4 meV per magnetic atom above parallel spins, and isn't counted among the other states. So parallel spins may lead by less or not at all. The atoms that count as magnetic here are half of the Ba."]}}